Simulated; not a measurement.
{"step": "O–H + H′₂ → O–H′ + HH′", "site": "a dangling bond on O, backed by three Hf", "place": "1.8 Å into the amorphous HfO₂ from interface 1, monolayer MoS₂ under amorphous HfO₂", "stack": "amorphous HfO₂ on monolayer MoS₂", "series": ["the step X–H + H′₂ → X–H′ + HH′ (X is the site's own atom), at the dangling bonds in a stack of amorphous HfO₂ on monolayer MoS₂", "X–H + H′₂ → X–H′ + HH′ (X is the site's own atom), at the dangling bond that H191 leaves in a stack of amorphous HfO₂ on monolayer MoS₂, and in stacks of the same bonding, by the sheet's metal"], "model": "The clean cell has 198 atoms and is 12.7 × 11.0 Å in the plane. It repeats 6 Å of monolayer MoS₂ and 13 Å of amorphous HfO₂, with no vacuum. The periodic stack alternates unstrained monolayer MoS₂ with amorphous HfO₂, whose outermost O atoms are 11 Å apart, across van der Waals gaps. One S atom has a weak bond of 2.9 Å to an exposed Hf. The oxide's faces have 2.9 hydroxyl groups per nm². The oxide was melted and quenched alone, between flat walls, on the learned potential NEP89, and then annealed on the learned potential PET-MAD, while a restraint kept the film from polarising along the normal. This one was chosen from 8 that r²SCAN+rVV10 relaxed, by their energies, gaps, built-in fields and odd coordinations. r²SCAN+rVV10 aged it by keeping whichever of 252 local disturbances lowered it without ordering the glass further, and relaxed its atoms and its period. It is one model of many possible local structures.", "method": "Plane-wave PAW DFT in our DFT code, with waves that fade out about a cutoff of 510 eV and end at 561, the one k-point (¼, ¼, ¼) and 0.01 eV of Gaussian smearing. A model of springs sketched routes for this step, with its possible partners and the sides from which they meet. A learned potential followed those, and proposed 2 routes. The meta-GGA r²SCAN took a single point at each one's top, and relaxed the ends of each, with all atoms free in a fixed lattice. It ran a climbing-image nudged elastic band of five inner images on 1 of them. The screened hybrid HSE06 then relaxed that route's ends and band again. The values in the double range-separated hybrid HISS are single points on HSE06's structures. The values in the GGA RPBE are single points on r²SCAN's structures. In this stack r²SCAN has rVV10 and HSE06 has D3(BJ), and the others have no dispersion. The periodic images of each stage's fitted dipole are removed by this study's own model of layered dielectrics. In the model that corrects for periodic images, the sheet has its bulk crystal's permittivities over one layer's spacing, and a further 0.6 Å of vacuum, with smoothed edges, parts it from the insulator on each side. That width was fitted to the far atoms' potentials in 58 charged states of such stacks with glasses, and in five with h-BN. Every functional's start, top and end were solved with a search for lower electronic states. This is one step at one site of one model, and another mechanism can be lower. The energies have no vibrations, tunnelling or temperature.", "known_errors": "Against 10 measured activation energies of H₂'s reaction with dangling bonds and of the H's loss, with zero-point terms, HSE06 was 0.35 eV off on average (16% of their size). That missed our marks, but beat predicting no change between like cases. The others' mean misses were: HISS 0.36 eV (17%), r²SCAN 0.39 eV (18%). At the Si and Ge of a channel, its barriers counted from H₂ in the gas were on average 0.33 eV too low (21%), and its energies to free an H atom 0.48 eV too high (18%). Some of the measured barriers count from H₂ dissolved in the oxide, which could move that first error by 0.1 eV (6%) either way. Those are all in Si, SiGe, SiC or SiO₂, and no other material's, passivant's or step's energy was checked. In 162 cases drawn at random, a wider search from another seed found a top over 0.1 eV lower in r²SCAN for 11, by up to 1.05 eV (65% of its barrier). In 124 cases, VASP's r²SCAN barrier on the same structures differed by 0.01 eV on average (0.9%).", "notes": ["The two paths differ in whether Hf52–O143 changes, so some of the functionals' spread may come from that."], "conventions": "The reaction energy is the end's less the start's. Each is this route's own local minimum, with the reactants or the products side by side, and their lowest form can lie well under it. Atoms keep their numbers in the clean stack, but for added ones and the site's own H, which follow those, and z runs across the layers. Each near atom is given in one periodic image, so a bond may cross the cell's edge. An IAO charge is an atom's charge in our DFT code's intrinsic atomic orbitals.", "bonds_in_HSE06": {"broken": ["O155–H199", "H200–H201"], "formed": ["Hf52–O143", "O155–H200", "H199–H201"]}, "barrier_eV": {"HSE06": 0.89, "HISS": 0.94, "r²SCAN": 0.93, "RPBE": 1.01}, "reverse_barrier_eV": {"HSE06": 0.79, "HISS": 0.82, "r²SCAN": 0.86, "RPBE": 0.93}, "reaction_energy_eV": {"HSE06": 0.09, "HISS": 0.12, "r²SCAN": 0.06, "RPBE": 0.09}, "eV over the neutral passivated site alone and H₂ in the gas": {"start": {"HSE06": 0.1, "HISS": 0.26, "r²SCAN": 0.17, "RPBE": 0.81}, "top": {"HSE06": 0.98, "HISS": 1.19, "r²SCAN": 1.1, "RPBE": 1.82}, "end": {"HSE06": 0.19, "HISS": 0.37, "r²SCAN": 0.24, "RPBE": 0.89}}, "agreement_of_the_functionals": {"spread_of_the_barrier": "0.12 eV, or 13% of HSE06's barrier", "all_give_the_reaction_energy_one_sign": true}, "paths": {"HSE06": {"distance_along_it_angstrom": [0.0, 0.43, 1.68, 2.7, 3.75, 5.16, 6.68], "uncorrected_energy_eV": [0.0, 0.0, 0.05, 0.46, 0.89, 0.19, 0.09], "lengths_angstrom": {"Hf52–O143": [2.84, 2.81, 2.47, 2.5, 2.49, 2.47, 2.53], "O155–H199": [0.97, 0.97, 0.97, 0.97, 0.97, 1.78, 2.05], "O155–H200": [1.96, 1.95, 1.79, 1.1, 0.99, 0.98, 0.98], "H199–H201": [3.02, 3.03, 3.01, 2.48, 1.89, 0.77, 0.76], "H200–H201": [0.76, 0.77, 0.77, 1.12, 1.8, 2.54, 2.8]}}, "r²SCAN": {"distance_along_it_angstrom": [0.0, 1.19, 2.18, 3.31, 4.36, 5.28, 6.45], "uncorrected_energy_eV": [0.0, 0.03, 0.42, 0.93, 0.58, 0.08, 0.07], "lengths_angstrom": {"O155–H199": [0.98, 0.98, 0.97, 0.98, 1.26, 1.99, 2.04], "O155–H200": [1.95, 1.84, 1.21, 1.0, 1.0, 0.98, 0.98], "H199–H201": [3.01, 3.02, 2.48, 1.91, 0.98, 0.76, 0.76], "H200–H201": [0.77, 0.77, 1.0, 1.81, 2.27, 2.69, 2.78]}}}, "hydrogen's_vibrations_in_r²SCAN": {"moving_atoms_with_all_others_held": ["H199", "H200", "H201"], "harmonic_modes_per_cm": {"start": [273, 409, 545, 595, 762, 1007, 1088, 3459, 3997], "top": ["379i", 569, 827, 861, 1030, 1434, 1571, 3079, 3442], "end": [295, 416, 539, 666, 841, 989, 1134, 3247, 4073]}, "zero_point_energy_to_add_eV": {"barrier": {"H": 0.042, "D": 0.03}, "reverse_barrier": {"H": 0.038, "D": 0.027}, "reaction_energy": {"H": 0.004, "D": 0.003}}}, "rates": {"about": "Estimates as (kT/h) exp(−barrier/kT), with any zero-point term above, and with no entropy or tunnelling. They are for atoms that already lie as at that end, so the supply of a reactant isn't in them. A barrier under 0.15 eV has none, nor has a path with no top between its ends, or an end that is held or that lies over a dip. The isotope ratio is from the harmonic partition functions of the modes above. An error of 0.1 eV is a factor of 18 at 125 °C, and of 6 at 400 °C.", "forward at 125 °C": {"log10_per_second": {"HSE06": 1.1, "HISS": 0.5, "r²SCAN": 0.6, "RPBE": -0.4}, "spread_in_decades": 1.5, "rate_over_that_with_D_for_every_moving_H": 1.1}, "forward at 400 °C": {"log10_per_second": {"HSE06": 6.2, "HISS": 5.8, "r²SCAN": 5.9, "RPBE": 5.3}, "spread_in_decades": 0.9, "rate_over_that_with_D_for_every_moving_H": 1.4}, "reverse at 125 °C": {"log10_per_second": {"HSE06": 2.4, "HISS": 2.1, "r²SCAN": 1.6, "RPBE": 0.7}, "spread_in_decades": 1.7, "rate_over_that_with_D_for_every_moving_H": 1.1}, "reverse at 400 °C": {"log10_per_second": {"HSE06": 6.9, "HISS": 6.7, "r²SCAN": 6.4, "RPBE": 5.9}, "spread_in_decades": 1.0, "rate_over_that_with_D_for_every_moving_H": 1.4}}, "electrons_in_HSE06": {"gap of monolayer MoS₂, eV": 2.12, "start": {"iao_charges": {"H199": 0.39, "H200": 0.06, "H201": -0.01, "O155": -0.83}}, "top": {"iao_charges": {"H199": 0.41, "H200": 0.39, "H201": -0.41, "O155": -0.66}}, "end": {"iao_charges": {"H199": 0.05, "H200": 0.35, "H201": 0.0, "O155": -0.8}}}, "ends_in_HSE06": {"start": [{"atom": "H199", "bonds_angstrom": {"O155": 0.973}}, {"atom": "H200", "bonds_angstrom": {"H201": 0.764}}, {"atom": "H201", "bonds_angstrom": {"H200": 0.764, "Hf53": 2.257}, "bond_angles_degrees": [83.9]}, {"atom": "O155", "bonds_angstrom": {"H199": 0.973, "Hf70": 2.207, "Hf59": 2.23}, "bond_angles_degrees": [88.5, 97.1, 128.0]}], "end": [{"atom": "H199", "bonds_angstrom": {"H201": 0.761}}, {"atom": "H200", "bonds_angstrom": {"O155": 0.978}}, {"atom": "H201", "bonds_angstrom": {"H199": 0.761, "Hf53": 2.296}, "bond_angles_degrees": [84.8]}, {"atom": "O155", "bonds_angstrom": {"H200": 0.978, "Hf70": 2.189, "Hf59": 2.192}, "bond_angles_degrees": [97.7, 108.2, 129.3]}]}, "near_atoms_in_HSE06_angstrom": {"start": {"H201": [-0.15, 0.53, -0.41], "H200": [0.52, 0.37, -0.09], "H199": [2.74, 1.01, 0.33], "Hf53": [-0.96, 0.04, 1.64], "O155": [2.24, 0.37, 0.86], "O183": [-2.08, 1.39, 0.72], "O157": [0.14, -1.79, 2.15], "S18": [0.35, -1.2, -2.49], "O124": [-2.25, -1.47, 1.22], "O120": [0.19, 1.67, 2.46], "S21": [-1.23, 1.56, -2.49], "H194": [-1.02, 2.91, 0.39], "O137": [1.9, -2.68, 0.3], "S33": [1.93, 1.57, -2.48], "O121": [-0.59, 3.77, 0.53], "Hf59": [2.3, 1.82, 2.56], "Hf70": [3.54, -1.37, 0.52], "O180": [1.25, 0.09, 4.03], "O126": [3.23, -1.89, 2.41], "Hf60": [1.81, -3.46, 2.33], "S30": [3.51, -1.2, -2.46], "O99": [3.71, 2.5, 1.3], "O128": [4.88, -0.01, 0.19], "O132": [3.81, 0.63, 3.55], "Hf56": [3.01, -0.99, 4.27], "Hf52": [-4.37, 1.46, 4.39], "O143": [5.96, 1.71, 2.84]}, "top, those over 0.1 Å from the start": {"H201": [0.0, 0.0, 0.0], "H200": [1.33, -0.45, 1.13], "H199": [1.78, 0.63, 0.16], "Hf53": [-1.16, 0.2, 1.49], "O155": [2.1, 0.15, 0.94], "O183": [-2.19, 1.58, 0.58], "S18": [0.37, -1.36, -2.45], "S21": [-1.2, 1.38, -2.45], "H194": [-1.05, 3.04, 0.31], "O137": [2.0, -2.67, 0.29], "S33": [1.96, 1.39, -2.45], "O121": [-0.61, 3.88, 0.5], "Hf59": [2.26, 1.88, 2.66], "Hf70": [3.73, -1.49, 0.47], "O180": [1.3, 0.18, 3.97], "S30": [3.55, -1.37, -2.44], "O99": [3.68, 2.41, 1.37], "Hf52": [-4.52, 1.56, 4.28], "O143": [6.07, 1.75, 2.94]}, "end, those over 0.1 Å from the start": {"H201": [-0.16, 0.65, -0.37], "H200": [1.46, -0.56, 1.56], "H199": [0.49, 0.43, -0.06], "Hf53": [-1.08, 0.09, 1.65], "O155": [2.09, 0.07, 1.17], "O157": [0.12, -1.68, 2.11], "O126": [3.32, -1.98, 2.45], "O99": [3.74, 2.4, 1.33], "Hf52": [-4.49, 1.5, 4.3], "O143": [6.08, 1.69, 2.92]}}, "run_times": ["r²SCAN relaxation in our DFT code (198 atoms): 98 s on 16 vCPUs (AMD EPYC).", "r²SCAN single point with a search for lower states in our DFT code, 4 runs (198 to 200 atoms): 406 to 455 s each on 16 vCPUs (AMD EPYC).", "sketches of the reaction's routes from a model of springs: 3 s on 2 vCPUs (AMD EPYC).", "searches for saddles and their ends with a learned potential, and not DFT (200 atoms): 187 s on one shared H100.", "r²SCAN single point in our DFT code, 2 runs (200 atoms): 39 to 42 s each on 16 vCPUs (AMD EPYC).", "r²SCAN relaxation of a reaction's end in our DFT code, 4 runs (200 atoms): 120 to 165 s each on 16 vCPUs (AMD EPYC).", "r²SCAN elastic band in our DFT code (200 atoms): 1,096 s on 16 vCPUs (AMD EPYC).", "HSE06 relaxation in our DFT code (198 atoms): 648 s on 16 vCPUs (AMD EPYC).", "HSE06 single point with a search for lower states in our DFT code, 4 runs (198 to 200 atoms): 53 to 58 s each on one H200.", "HSE06 relaxation of a reaction's end in our DFT code, 2 runs (200 atoms): 531 to 597 s each on 16 vCPUs (AMD EPYC).", "HSE06 elastic band in our DFT code (200 atoms): 146 s on one H200.", "HISS single point with a search for lower states in our DFT code, 3 runs (200 atoms): 78 to 97 s each on one H200.", "HISS single point with a search for lower states in our DFT code (198 atoms): 92 s on one H100.", "RPBE single point with a search for lower states in our DFT code, 4 runs (198 to 200 atoms): 105 to 147 s each on 16 vCPUs (AMD EPYC).", "r²SCAN displacements of hydrogen in our DFT code, 3 runs (200 atoms): 399 to 532 s each on 16 vCPUs (AMD EPYC)."]}